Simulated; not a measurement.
{"material": "amorphous Hf₀.₅Ti₀.₅O₁.₇₁N₀.₁₉ on GaN", "family": "amorphous insulators on GaN and silicon carbide", "design": {"channel": "GaN", "host": "Hf", "guest": "Ti", "share": 0.5, "nitrogen": 0.1}, "what": "one periodic stack of amorphous Hf₀.₅Ti₀.₅O₁.₇₁N₀.₁₉ and GaN(0001), with two interfaces", "formula": "Ga120Hf19Ti19H18N128O73", "method": "Quenched from the melt with the learned potential PET-MAD, and partly relaxed in r²SCAN with the channel's inner planes held. The barriers use this stack's line-up, HSE06 edges for the channel, and dielectric-dependent PBE0 edges for the vibrating glass. The channel is two mirrored halves, whose backs are capped with hydrogen and face each other across a gap.", "check_against_measurements": {"summary": "Barriers for holes were compared with 18 photoemission values from three groups, mostly of simple oxides on GaN. A change of insulator within one group's values was 0.63 eV off, against 1.03 eV for predicting no change, but among the metal oxides alone it was hardly better than predicting no change. Barriers for electrons failed the same check (1.6 eV off, no better than no change), and oxynitrides, the interface's own dipole and the other properties are unchecked.", "properties": {"barrier for holes": {"bar": "missed, with an error in a change of 0.63 eV, where 0.5 was allowed and predicting no change gives 1.03", "least_change_taken_as_resolved": "0.65 eV"}}, "failed": {"barrier for electrons": "an error in a change of 1.63 eV, against a bar of 0.50 and 1.60 for predicting no change"}}, "known_limit": "Against 12 measured cases on GaN and SiC, ten of this method's conduction edges were within about 0.8 eV, as often high as low. MgO's was about 3 eV too low, and that of an oxide of Al and Ti 1.5 eV too high. So a change in the barrier for electrons between insulators was no better than predicting none.", "caveats": ["By our own rule, a cell is partly crystallised if its cations' strongest Bragg peak is over half a perfect crystal's. Glassy ones have 0.15 to 0.4 of it, and some lie between.", "The hybrid's gaps of these glasses can miss those of real films by about 2 eV either way. Silica's is 9.9 eV against a measured 8.9 (Afanas'ev and Stesmans, 2000), and MgO's barriers on GaN are 2.3 eV for holes and 0.1 for electrons, against a measured 1.2 and 2.8 (Supardan and colleagues, 2019)."], "against_photoemission": "This very pair wasn't compared. In the check's HfO₂ on GaN, the barrier for holes is 0.31 eV above the median of 2 series of measurements (whose values span 1.3 eV). In the check's TiO₂ on GaN, the insulator's conduction edge over the channel's valence edge is 0.53 eV above one group's measured value, and the barrier for holes is 0.34 eV above one group's measured value. Nitrogen moves the valence edge, and this design may miss by another amount.", "quench_ps": 13.8, "partly_crystallised": false, "strongest_bragg_peak_of_the_cations": 0.189, "barriers_ev": {"electrons": 0.74, "holes": 0.41}, "r2scan_gap_at_one_k_point_ev": 1.716, "largest_force_left_ev_angstrom": 0.108, "structure_from_learned_potential": {"lattice_angstrom": [[9.567, 5.524, 0.0], [-9.567, 5.524, 0.0], [0.0, 0.0, 45.749]], "sites_fractional": [["Ga", 0.0036, 0.5006, 0.6148], ["Ga", 0.1669, 0.8426, 0.6142], ["Ga", 0.9972, 0.0036, 0.6121], ["Ga", 0.1641, 0.3326, 0.6114], ["Ga", 0.3323, 0.6729, 0.6166], ["Ga", 0.3348, 0.1729, 0.6133], ["Ga", 0.4989, 0.5036, 0.6116], ["Ga", 0.6664, 0.8396, 0.6124], ["Ga", 0.5029, 0.0062, 0.614], ["Ga", 0.6688, 0.3375, 0.616], ["Ga", 0.83, 0.6666, 0.6096], ["Ga", 0.8353, 0.1697, 0.6117], ["N", 0.1662, 0.6731, 0.6013], ["N", 0.3341, 0.0049, 0.5996], ["N", 0.1667, 0.1663, 0.5986], ["N", 0.3311, 0.5054, 0.6001], ["N", 0.496, 0.8361, 0.6], ["N", 0.5025, 0.3369, 0.5993], ["N", 0.6636, 0.6709, 0.5983], ["N", 0.8333, 0.0038, 0.5976], ["N", 0.6692, 0.1725, 0.5996], ["N", 0.8367, 0.5004, 0.5997], ["N", 0.9989, 0.8359, 0.5988], ["N", 0.0006, 0.3362, 0.5981], ["Ga", 0.1667, 0.6675, 0.5577], ["Ga", 0.3335, 0.0005, 0.5569], ["Ga", 0.1669, 0.1662, 0.5562], ["Ga", 0.333, 0.5016, 0.5569], ["Ga", 0.4986, 0.8334, 0.5572], ["Ga", 0.5008, 0.3332, 0.5567], ["Ga", 0.6659, 0.6675, 0.5559], ["Ga", 0.8334, 0.0006, 0.5558], ["Ga", 0.6668, 0.1676, 0.5569], ["Ga", 0.8338, 0.4985, 0.5569], ["Ga", 0.0008, 0.8341, 0.5563], ["Ga", 0.9998, 0.3338, 0.5561], ["N", 0.0, 0.5, 0.5425], ["N", 0.1667, 0.8333, 0.5425], ["N", 0.0, 0.0, 0.5425], ["N", 0.1667, 0.3333, 0.5425], ["N", 0.3333, 0.6667, 0.5425], ["N", 0.3333, 0.1667, 0.5425], ["N", 0.5, 0.5, 0.5425], ["N", 0.6667, 0.8333, 0.5425], ["N", 0.5, 0.0, 0.5425], ["N", 0.6667, 0.3333, 0.5425], ["N", 0.8333, 0.6667, 0.5425], ["N", 0.8333, 0.1667, 0.5425], ["Ga", 0.0, 0.5, 0.4998], ["Ga", 0.1667, 0.8333, 0.4998], ["Ga", 0.0, 0.0, 0.4998], ["Ga", 0.1667, 0.3333, 0.4998], ["Ga", 0.3333, 0.6667, 0.4998], ["Ga", 0.3333, 0.1667, 0.4998], ["Ga", 0.5, 0.5, 0.4998], ["Ga", 0.6667, 0.8333, 0.4998], ["Ga", 0.5, 0.0, 0.4998], ["Ga", 0.6667, 0.3333, 0.4998], ["Ga", 0.8333, 0.6667, 0.4998], ["Ga", 0.8333, 0.1667, 0.4998], ["N", 0.1667, 0.6667, 0.4858], ["N", 0.3333, 1.0, 0.4858], ["N", 0.1667, 0.1667, 0.4858], ["N", 0.3333, 0.5, 0.4858], ["N", 0.5, 0.8333, 0.4858], ["N", 0.5, 0.3333, 0.4858], ["N", 0.6667, 0.6667, 0.4858], ["N", 0.8333, 1.0, 0.4858], ["N", 0.6667, 0.1667, 0.4858], ["N", 0.8333, 0.5, 0.4858], ["N", 0.0, 0.8333, 0.4858], ["N", 1.0, 0.3333, 0.4858], ["Ga", 0.1667, 0.6667, 0.443], ["Ga", 0.3333, 1.0, 0.443], ["Ga", 0.1667, 0.1667, 0.443], ["Ga", 0.3333, 0.5, 0.443], ["Ga", 0.5, 0.8333, 0.443], ["Ga", 0.5, 0.3333, 0.443], ["Ga", 0.6667, 0.6667, 0.443], ["Ga", 0.8333, 1.0, 0.443], ["Ga", 0.6667, 0.1667, 0.443], ["Ga", 0.8333, 0.5, 0.443], ["Ga", 0.0, 0.8333, 0.443], ["Ga", 1.0, 0.3333, 0.443], ["N", 0.0, 0.5, 0.429], ["N", 0.1667, 0.8333, 0.429], ["N", 0.0, 0.0, 0.429], ["N", 0.1667, 0.3333, 0.429], ["N", 0.3333, 0.6667, 0.429], ["N", 0.3333, 0.1667, 0.429], ["N", 0.5, 0.5, 0.429], ["N", 0.6667, 0.8333, 0.429], ["N", 0.5, 0.0, 0.429], ["N", 0.6667, 0.3333, 0.429], ["N", 0.8333, 0.6667, 0.429], ["N", 0.8333, 0.1667, 0.429], ["Ga", 0.0, 0.5, 0.3862], ["Ga", 0.1667, 0.8333, 0.3862], ["Ga", 0.0, 0.0, 0.3862], ["Ga", 0.1667, 0.3333, 0.3862], ["Ga", 0.3333, 0.6667, 0.3862], ["Ga", 0.3333, 0.1667, 0.3862], ["Ga", 0.5, 0.5, 0.3862], ["Ga", 0.6667, 0.8333, 0.3862], ["Ga", 0.5, 0.0, 0.3862], ["Ga", 0.6667, 0.3333, 0.3862], ["Ga", 0.8333, 0.6667, 0.3862], ["Ga", 0.8333, 0.1667, 0.3862], ["N", 0.1667, 0.6667, 0.3722], ["N", 0.3333, 1.0, 0.3722], ["N", 0.1667, 0.1667, 0.3722], ["N", 0.3333, 0.5, 0.3722], ["N", 0.5, 0.8333, 0.3722], ["N", 0.5, 0.3333, 0.3722], ["N", 0.6667, 0.6667, 0.3722], ["N", 0.8333, 1.0, 0.3722], ["N", 0.6667, 0.1667, 0.3722], ["N", 0.8333, 0.5, 0.3722], ["N", 0.0, 0.8333, 0.3722], ["N", 1.0, 0.3333, 0.3722], ["H", 0.3333, 1.0, 0.3499], ["H", 0.1667, 0.1667, 0.3499], ["H", 0.3333, 0.5, 0.3499], ["H", 0.5, 0.8333, 0.3499], ["H", 0.6667, 0.6667, 0.3499], ["H", 0.6667, 0.1667, 0.3499], ["H", 0.8333, 0.5, 0.3499], ["H", 0.0, 0.8333, 0.3499], ["H", 1.0, 0.3333, 0.3499], ["Ga", 0.9916, 0.4919, 0.0001], ["Ga", 0.1615, 0.8314, 0.0007], ["Ga", 0.9924, 0.9967, 0.0004], ["Ga", 0.1586, 0.3302, 0.9991], ["Ga", 0.3303, 0.6643, 0.0079], ["Ga", 0.3294, 0.161, 0.9998], ["Ga", 0.4923, 0.4925, 0.9979], ["Ga", 0.6639, 0.8304, 0.9969], ["Ga", 0.4933, 0.9913, 0.9989], ["Ga", 0.6589, 0.3269, 0.0029], ["Ga", 0.8329, 0.665, 0.0007], ["Ga", 0.8314, 0.1612, 0.9981], ["N", 0.1603, 0.6619, 0.0132], ["N", 0.3299, 0.9954, 0.0144], ["N", 0.1636, 0.1656, 0.0126], ["N", 0.3289, 0.4958, 0.0139], ["N", 0.4981, 0.8297, 0.0147], ["N", 0.4926, 0.3296, 0.0146], ["N", 0.6608, 0.6605, 0.0117], ["N", 0.8257, 0.9941, 0.0147], ["N", 0.661, 0.159, 0.0127], ["N", 0.8281, 0.4956, 0.0148], ["N", 0.9967, 0.8309, 0.0152], ["N", 0.9955, 0.33, 0.0147], ["Ga", 0.164, 0.6662, 0.0574], ["Ga", 0.3336, 0.9999, 0.0567], ["Ga", 0.1662, 0.1663, 0.0561], ["Ga", 0.3331, 0.4974, 0.0573], ["Ga", 0.5026, 0.8352, 0.0574], ["Ga", 0.4987, 0.3331, 0.057], ["Ga", 0.6657, 0.6664, 0.0556], ["Ga", 0.8323, 0.9994, 0.0565], ["Ga", 0.6667, 0.165, 0.0562], ["Ga", 0.8329, 0.4999, 0.0572], ["Ga", 0.9994, 0.8334, 0.0572], ["Ga", 0.9992, 0.3323, 0.0567], ["N", 0.0, 0.5, 0.0708], ["N", 0.1667, 0.8333, 0.0708], ["N", 0.0, 0.0, 0.0708], ["N", 0.1667, 0.3333, 0.0708], ["N", 0.3333, 0.6667, 0.0708], ["N", 0.3333, 0.1667, 0.0708], ["N", 0.5, 0.5, 0.0708], ["N", 0.6667, 0.8333, 0.0708], ["N", 0.5, 0.0, 0.0708], ["N", 0.6667, 0.3333, 0.0708], ["N", 0.8333, 0.6667, 0.0708], ["N", 0.8333, 0.1667, 0.0708], ["Ga", 0.0, 0.5, 0.1135], ["Ga", 0.1667, 0.8333, 0.1135], ["Ga", 0.0, 0.0, 0.1135], ["Ga", 0.1667, 0.3333, 0.1135], ["Ga", 0.3333, 0.6667, 0.1135], ["Ga", 0.3333, 0.1667, 0.1135], ["Ga", 0.5, 0.5, 0.1135], ["Ga", 0.6667, 0.8333, 0.1135], ["Ga", 0.5, 0.0, 0.1135], ["Ga", 0.6667, 0.3333, 0.1135], ["Ga", 0.8333, 0.6667, 0.1135], ["Ga", 0.8333, 0.1667, 0.1135], ["N", 0.1667, 0.6667, 0.1275], ["N", 0.3333, 1.0, 0.1275], ["N", 0.1667, 0.1667, 0.1275], ["N", 0.3333, 0.5, 0.1275], ["N", 0.5, 0.8333, 0.1275], ["N", 0.5, 0.3333, 0.1275], ["N", 0.6667, 0.6667, 0.1275], ["N", 0.8333, 1.0, 0.1275], ["N", 0.6667, 0.1667, 0.1275], ["N", 0.8333, 0.5, 0.1275], ["N", 0.0, 0.8333, 0.1275], ["N", 1.0, 0.3333, 0.1275], ["Ga", 0.1667, 0.6667, 0.1703], ["Ga", 0.3333, 1.0, 0.1703], ["Ga", 0.1667, 0.1667, 0.1703], ["Ga", 0.3333, 0.5, 0.1703], ["Ga", 0.5, 0.8333, 0.1703], ["Ga", 0.5, 0.3333, 0.1703], ["Ga", 0.6667, 0.6667, 0.1703], ["Ga", 0.8333, 1.0, 0.1703], ["Ga", 0.6667, 0.1667, 0.1703], ["Ga", 0.8333, 0.5, 0.1703], ["Ga", 0.0, 0.8333, 0.1703], ["Ga", 1.0, 0.3333, 0.1703], ["N", 0.0, 0.5, 0.1843], ["N", 0.1667, 0.8333, 0.1843], ["N", 0.0, 0.0, 0.1843], ["N", 0.1667, 0.3333, 0.1843], ["N", 0.3333, 0.6667, 0.1843], ["N", 0.3333, 0.1667, 0.1843], ["N", 0.5, 0.5, 0.1843], ["N", 0.6667, 0.8333, 0.1843], ["N", 0.5, 0.0, 0.1843], ["N", 0.6667, 0.3333, 0.1843], ["N", 0.8333, 0.6667, 0.1843], ["N", 0.8333, 0.1667, 0.1843], ["Ga", 0.0, 0.5, 0.2271], ["Ga", 0.1667, 0.8333, 0.2271], ["Ga", 0.0, 0.0, 0.2271], ["Ga", 0.1667, 0.3333, 0.2271], ["Ga", 0.3333, 0.6667, 0.2271], ["Ga", 0.3333, 0.1667, 0.2271], ["Ga", 0.5, 0.5, 0.2271], ["Ga", 0.6667, 0.8333, 0.2271], ["Ga", 0.5, 0.0, 0.2271], ["Ga", 0.6667, 0.3333, 0.2271], ["Ga", 0.8333, 0.6667, 0.2271], ["Ga", 0.8333, 0.1667, 0.2271], ["N", 0.1667, 0.6667, 0.2411], ["N", 0.3333, 1.0, 0.2411], ["N", 0.1667, 0.1667, 0.2411], ["N", 0.3333, 0.5, 0.2411], ["N", 0.5, 0.8333, 0.2411], ["N", 0.5, 0.3333, 0.2411], ["N", 0.6667, 0.6667, 0.2411], ["N", 0.8333, 1.0, 0.2411], ["N", 0.6667, 0.1667, 0.2411], ["N", 0.8333, 0.5, 0.2411], ["N", 0.0, 0.8333, 0.2411], ["N", 1.0, 0.3333, 0.2411], ["H", 0.3333, 1.0, 0.2634], ["H", 0.1667, 0.1667, 0.2634], ["H", 0.3333, 0.5, 0.2634], ["H", 0.5, 0.8333, 0.2634], ["H", 0.6667, 0.6667, 0.2634], ["H", 0.6667, 0.1667, 0.2634], ["H", 0.8333, 0.5, 0.2634], ["H", 0.0, 0.8333, 0.2634], ["H", 1.0, 0.3333, 0.2634], ["O", 0.8561, 0.1776, 0.6527], ["O", 0.9883, 0.1533, 0.7015], ["O", 0.81, 0.6157, 0.7032], ["Hf", 0.3238, 0.3523, 0.6777], ["O", 0.9589, 0.4719, 0.9601], ["N", 0.1588, 0.5533, 0.8536], ["Ti", 0.0073, 0.3205, 0.6756], ["Hf", 0.3172, 0.9714, 0.9335], ["O", 0.326, 0.6843, 0.6573], ["Ti", 0.7963, 0.9939, 0.6775], ["O", 0.4624, 0.6837, 0.7946], ["N", 0.864, 0.1662, 0.9585], ["Hf", 0.9718, 0.3284, 0.9317], ["Hf", 0.878, 0.491, 0.7233], ["N", 0.6472, 0.8383, 0.9566], ["O", 0.5174, 0.187, 0.7757], ["O", 0.9613, 0.6925, 0.7512], ["Hf", 0.8252, 0.993, 0.9338], ["Ti", 0.5365, 0.9019, 0.8315], ["Ti", 0.1492, 0.2591, 0.8158], ["N", 0.6799, 0.361, 0.6578], ["O", 0.1587, 0.3696, 0.9594], ["O", 0.0818, 0.6638, 0.7019], ["Hf", 0.9424, 0.417, 0.8446], ["O", 0.154, 0.8398, 0.9604], ["Hf", 0.7614, 0.0159, 0.774], ["O", 0.0254, 0.9547, 0.8647], ["N", 0.9666, 0.9662, 0.9601], ["O", 0.6754, 0.8844, 0.6508], ["O", 0.4223, 0.7247, 0.8508], ["O", 0.0873, 0.2646, 0.7618], ["Ti", 0.7041, 0.3182, 0.789], ["O", 0.8619, 0.3358, 0.6983], ["Hf", 0.0863, 0.1227, 0.7341], ["O", 0.1752, 0.2247, 0.8519], ["O", 0.4416, 0.6289, 0.9108], ["O", 0.8586, 0.8041, 0.9128], ["O", 0.8668, 0.5392, 0.8566], ["O", 0.8943, 0.9623, 0.753], ["O", 0.2717, 0.2203, 0.7116], ["O", 0.4974, 0.4944, 0.6523], ["O", 0.4687, 0.1405, 0.9119], ["O", 0.3207, 0.4362, 0.8139], ["O", 0.3243, 0.807, 0.9082], ["Ti", 0.9939, 0.8438, 0.9407], ["Ti", 0.2978, 0.4479, 0.9301], ["Hf", 0.9624, 0.825, 0.6728], ["O", 0.6999, 0.397, 0.7469], ["O", 0.5191, 0.4192, 0.7023], ["O", 0.0442, 0.0764, 0.8026], ["Ti", 0.3483, 0.0277, 0.7843], ["O", 0.2685, 0.0842, 0.7554], ["Hf", 0.126, 0.1213, 0.8905], ["O", 0.207, 0.6264, 0.7926], ["O", 0.646, 0.3451, 0.9623], ["O", 0.4347, 0.919, 0.8003], ["O", 0.8139, 0.3676, 0.9156], ["O", 0.0255, 0.7598, 0.8088], ["O", 0.987, 0.1551, 0.9085], ["O", 0.7205, 0.2959, 0.827], ["Hf", 0.5254, 0.8551, 0.9264], ["Ti", 0.6587, 0.5011, 0.6728], ["O", 0.672, 0.8611, 0.8972], ["O", 0.9599, 0.9776, 0.6521], ["Ti", 0.291, 0.588, 0.8242], ["O", 0.1552, 0.3016, 0.651], ["O", 0.1543, 0.9798, 0.9146], ["O", 0.6659, 0.6711, 0.7611], ["O", 0.0523, 0.909, 0.7145], ["Hf", 0.3967, 0.7713, 0.7646], ["O", 0.6339, 0.4567, 0.8073], ["Ti", 0.2341, 0.6237, 0.6911], ["O", 0.4475, 0.937, 0.9599], ["Ti", 0.6845, 0.4634, 0.8485], ["O", 0.8146, 0.6641, 0.6499], ["N", 0.5053, 0.0539, 0.654], ["O", 0.5928, 0.326, 0.8742], ["O", 0.2003, 0.4421, 0.6953], ["N", 0.8015, 0.22, 0.7725], ["O", 0.7036, 0.9506, 0.8141], ["Hf", 0.6614, 0.1871, 0.8856], ["O", 0.5892, 0.9113, 0.7535], ["O", 0.2387, 0.8333, 0.7631], ["O", 0.6462, 0.6028, 0.8602], ["O", 0.3065, 0.9176, 0.7047], ["O", 0.8051, 0.8453, 0.6977], ["Ti", 0.1578, 0.8251, 0.7258], ["O", 0.4395, 0.4483, 0.9585], ["Hf", 0.4637, 0.2733, 0.7367], ["Ti", 0.3578, 0.0433, 0.6732], ["O", 0.6581, 0.0572, 0.9167], ["O", 0.0286, 0.3264, 0.815], ["O", 0.5587, 0.0285, 0.857], ["O", 0.921, 0.477, 0.798], ["O", 0.0285, 0.4967, 0.7489], ["Ti", 0.6556, 0.183, 0.6809], ["O", 0.692, 0.0516, 0.6972], ["O", 0.3323, 0.1884, 0.6548], ["O", 0.4184, 0.3922, 0.7608], ["O", 0.5083, 0.1685, 0.7026], ["N", 0.169, 0.4805, 0.9099], ["Ti", 0.9876, 0.3505, 0.7743], ["O", 0.6583, 0.506, 0.9209], ["O", 0.3352, 0.6923, 0.7244], ["O", 0.3091, 0.3028, 0.9106], ["O", 0.0374, 0.4719, 0.6539], ["O", 0.3548, 0.1499, 0.9599], ["O", 0.1614, 0.8865, 0.6545], ["Hf", 0.6605, 0.6765, 0.8994], ["Ti", 0.7963, 0.4794, 0.9425], ["Hf", 0.8262, 0.7645, 0.7362], ["O", 0.2763, 0.043, 0.818], ["Hf", 0.4817, 0.3109, 0.9316], ["O", 0.8621, 0.2643, 0.8722], ["Ti", 0.0496, 0.6517, 0.7835], ["Hf", 0.074, 0.9444, 0.8255], ["O", 0.8695, 0.6607, 0.9604], ["Ti", 0.277, 0.6356, 0.8873], ["Hf", 0.5219, 0.5341, 0.7886]]}, "structure_after_r2scan": {"lattice_angstrom": [[9.567, 5.524, 0.0], [-9.567, 5.524, 0.0], [0.0, 0.0, 45.749]], "sites_fractional": [["Ga", 0.0061, 0.5006, 0.6143], ["Ga", 0.1699, 0.8427, 0.6143], ["Ga", 0.9994, 0.0037, 0.6123], ["Ga", 0.1671, 0.333, 0.6115], ["Ga", 0.3352, 0.6729, 0.6168], ["Ga", 0.3373, 0.1734, 0.613], ["Ga", 0.5021, 0.5044, 0.6116], ["Ga", 0.6689, 0.8397, 0.6128], ["Ga", 0.506, 0.0074, 0.614], ["Ga", 0.6722, 0.3391, 0.6159], ["Ga", 0.8335, 0.6679, 0.6095], ["Ga", 0.8379, 0.1701, 0.6123], ["N", 0.1694, 0.6734, 0.6013], ["N", 0.3371, 0.0057, 0.5996], ["N", 0.1688, 0.1666, 0.5986], ["N", 0.3339, 0.5057, 0.6001], ["N", 0.4992, 0.8368, 0.6002], ["N", 0.5053, 0.3377, 0.5992], ["N", 0.6667, 0.6718, 0.5984], ["N", 0.8353, 0.0043, 0.598], ["N", 0.6725, 0.1737, 0.5996], ["N", 0.8397, 0.5018, 0.5995], ["N", 0.0021, 0.8372, 0.5988], ["N", 0.0031, 0.3356, 0.5982], ["Ga", 0.1672, 0.6677, 0.5577], ["Ga", 0.3339, 0.0007, 0.5569], ["Ga", 0.167, 0.1663, 0.5562], ["Ga", 0.3333, 0.5016, 0.557], ["Ga", 0.4991, 0.8336, 0.5573], ["Ga", 0.5012, 0.3334, 0.5567], ["Ga", 0.6662, 0.6677, 0.556], ["Ga", 0.8335, 0.0007, 0.556], ["Ga", 0.6674, 0.1679, 0.557], ["Ga", 0.8341, 0.4988, 0.5568], ["Ga", 0.0012, 0.8344, 0.5563], ["Ga", 1.0, 0.3335, 0.5561], ["N", 0.0, 0.5, 0.5425], ["N", 0.1667, 0.8333, 0.5425], ["N", 0.0, 0.0, 0.5425], ["N", 0.1667, 0.3333, 0.5425], ["N", 0.3333, 0.6667, 0.5425], ["N", 0.3333, 0.1667, 0.5425], ["N", 0.5, 0.5, 0.5425], ["N", 0.6667, 0.8333, 0.5425], ["N", 0.5, 0.0, 0.5425], ["N", 0.6667, 0.3333, 0.5425], ["N", 0.8333, 0.6667, 0.5425], ["N", 0.8333, 0.1667, 0.5425], ["Ga", 0.0, 0.5, 0.4998], ["Ga", 0.1667, 0.8333, 0.4998], ["Ga", 0.0, 0.0, 0.4998], ["Ga", 0.1667, 0.3333, 0.4998], ["Ga", 0.3333, 0.6667, 0.4998], ["Ga", 0.3333, 0.1667, 0.4998], ["Ga", 0.5, 0.5, 0.4998], ["Ga", 0.6667, 0.8333, 0.4998], ["Ga", 0.5, 0.0, 0.4998], ["Ga", 0.6667, 0.3333, 0.4998], ["Ga", 0.8333, 0.6667, 0.4998], ["Ga", 0.8333, 0.1667, 0.4998], ["N", 0.1667, 0.6667, 0.4858], ["N", 0.3333, 1.0, 0.4858], ["N", 0.1667, 0.1667, 0.4858], ["N", 0.3333, 0.5, 0.4858], ["N", 0.5, 0.8333, 0.4858], ["N", 0.5, 0.3333, 0.4858], ["N", 0.6667, 0.6667, 0.4858], ["N", 0.8333, 1.0, 0.4858], ["N", 0.6667, 0.1667, 0.4858], ["N", 0.8333, 0.5, 0.4858], ["N", 0.0, 0.8333, 0.4858], ["N", 1.0, 0.3333, 0.4858], ["Ga", 0.1667, 0.6667, 0.443], ["Ga", 0.3333, 1.0, 0.443], ["Ga", 0.1667, 0.1667, 0.443], ["Ga", 0.3333, 0.5, 0.443], ["Ga", 0.5, 0.8333, 0.443], ["Ga", 0.5, 0.3333, 0.443], ["Ga", 0.6667, 0.6667, 0.443], ["Ga", 0.8333, 1.0, 0.443], ["Ga", 0.6667, 0.1667, 0.443], ["Ga", 0.8333, 0.5, 0.443], ["Ga", 0.0, 0.8333, 0.443], ["Ga", 1.0, 0.3333, 0.443], ["N", 0.0, 0.5, 0.429], ["N", 0.1667, 0.8333, 0.429], ["N", 0.0, 0.0, 0.429], ["N", 0.1667, 0.3333, 0.429], ["N", 0.3333, 0.6667, 0.429], ["N", 0.3333, 0.1667, 0.429], ["N", 0.5, 0.5, 0.429], ["N", 0.6667, 0.8333, 0.429], ["N", 0.5, 0.0, 0.429], ["N", 0.6667, 0.3333, 0.429], ["N", 0.8333, 0.6667, 0.429], ["N", 0.8333, 0.1667, 0.429], ["Ga", 0.0, 0.5, 0.3862], ["Ga", 0.1667, 0.8333, 0.3862], ["Ga", 0.0, 0.0, 0.3862], ["Ga", 0.1667, 0.3333, 0.3862], ["Ga", 0.3333, 0.6667, 0.3862], ["Ga", 0.3333, 0.1667, 0.3862], ["Ga", 0.5, 0.5, 0.3862], ["Ga", 0.6667, 0.8333, 0.3862], ["Ga", 0.5, 0.0, 0.3862], ["Ga", 0.6667, 0.3333, 0.3862], ["Ga", 0.8333, 0.6667, 0.3862], ["Ga", 0.8333, 0.1667, 0.3862], ["N", 0.1667, 0.6667, 0.3722], ["N", 0.3333, 1.0, 0.3722], ["N", 0.1667, 0.1667, 0.3722], ["N", 0.3333, 0.5, 0.3722], ["N", 0.5, 0.8333, 0.3722], ["N", 0.5, 0.3333, 0.3722], ["N", 0.6667, 0.6667, 0.3722], ["N", 0.8333, 1.0, 0.3722], ["N", 0.6667, 0.1667, 0.3722], ["N", 0.8333, 0.5, 0.3722], ["N", 0.0, 0.8333, 0.3722], ["N", 1.0, 0.3333, 0.3722], ["H", 0.3333, 1.0, 0.3499], ["H", 0.1667, 0.1667, 0.3499], ["H", 0.3333, 0.5, 0.3499], ["H", 0.5, 0.8333, 0.3499], ["H", 0.6667, 0.6667, 0.3499], ["H", 0.6667, 0.1667, 0.3499], ["H", 0.8333, 0.5, 0.3499], ["H", 0.0, 0.8333, 0.3499], ["H", 1.0, 0.3333, 0.3499], ["Ga", 0.9942, 0.4925, 1.0], ["Ga", 0.164, 0.832, 0.0005], ["Ga", 0.995, 0.9965, 0.0001], ["Ga", 0.1618, 0.332, 0.9988], ["Ga", 0.3326, 0.6653, 0.0073], ["Ga", 0.3321, 0.1613, 0.0], ["Ga", 0.4949, 0.4932, 0.9982], ["Ga", 0.6664, 0.8312, 0.997], ["Ga", 0.4952, 0.9911, 0.9988], ["Ga", 0.6619, 0.3278, 0.003], ["Ga", 0.8355, 0.6649, 0.0006], ["Ga", 0.8347, 0.1615, 0.9978], ["N", 0.1625, 0.6625, 0.0133], ["N", 0.3321, 0.9954, 0.0144], ["N", 0.1661, 0.1665, 0.0125], ["N", 0.3315, 0.4969, 0.014], ["N", 0.5004, 0.8303, 0.0148], ["N", 0.4953, 0.3299, 0.0147], ["N", 0.6638, 0.6609, 0.0119], ["N", 0.829, 0.9948, 0.0147], ["N", 0.6633, 0.1592, 0.0126], ["N", 0.8309, 0.4959, 0.0149], ["N", 0.9992, 0.831, 0.0151], ["N", 0.9983, 0.3308, 0.0145], ["Ga", 0.1643, 0.6662, 0.0572], ["Ga", 0.3337, 0.9998, 0.0566], ["Ga", 0.1663, 0.1665, 0.0559], ["Ga", 0.3332, 0.4976, 0.0572], ["Ga", 0.5027, 0.8352, 0.0573], ["Ga", 0.499, 0.3331, 0.0569], ["Ga", 0.6663, 0.6664, 0.0555], ["Ga", 0.8326, 0.9995, 0.0563], ["Ga", 0.6669, 0.1649, 0.056], ["Ga", 0.8333, 0.5001, 0.0571], ["Ga", 0.9996, 0.8335, 0.057], ["Ga", 0.9994, 0.3323, 0.0565], ["N", 0.0, 0.5, 0.0708], ["N", 0.1667, 0.8333, 0.0708], ["N", 0.0, 0.0, 0.0708], ["N", 0.1667, 0.3333, 0.0708], ["N", 0.3333, 0.6667, 0.0708], ["N", 0.3333, 0.1667, 0.0708], ["N", 0.5, 0.5, 0.0708], ["N", 0.6667, 0.8333, 0.0708], ["N", 0.5, 0.0, 0.0708], ["N", 0.6667, 0.3333, 0.0708], ["N", 0.8333, 0.6667, 0.0708], ["N", 0.8333, 0.1667, 0.0708], ["Ga", 0.0, 0.5, 0.1135], ["Ga", 0.1667, 0.8333, 0.1135], ["Ga", 0.0, 0.0, 0.1135], ["Ga", 0.1667, 0.3333, 0.1135], ["Ga", 0.3333, 0.6667, 0.1135], ["Ga", 0.3333, 0.1667, 0.1135], ["Ga", 0.5, 0.5, 0.1135], ["Ga", 0.6667, 0.8333, 0.1135], ["Ga", 0.5, 0.0, 0.1135], ["Ga", 0.6667, 0.3333, 0.1135], ["Ga", 0.8333, 0.6667, 0.1135], ["Ga", 0.8333, 0.1667, 0.1135], ["N", 0.1667, 0.6667, 0.1275], ["N", 0.3333, 1.0, 0.1275], ["N", 0.1667, 0.1667, 0.1275], ["N", 0.3333, 0.5, 0.1275], ["N", 0.5, 0.8333, 0.1275], ["N", 0.5, 0.3333, 0.1275], ["N", 0.6667, 0.6667, 0.1275], ["N", 0.8333, 1.0, 0.1275], ["N", 0.6667, 0.1667, 0.1275], ["N", 0.8333, 0.5, 0.1275], ["N", 0.0, 0.8333, 0.1275], ["N", 1.0, 0.3333, 0.1275], ["Ga", 0.1667, 0.6667, 0.1703], ["Ga", 0.3333, 1.0, 0.1703], ["Ga", 0.1667, 0.1667, 0.1703], ["Ga", 0.3333, 0.5, 0.1703], ["Ga", 0.5, 0.8333, 0.1703], ["Ga", 0.5, 0.3333, 0.1703], ["Ga", 0.6667, 0.6667, 0.1703], ["Ga", 0.8333, 1.0, 0.1703], ["Ga", 0.6667, 0.1667, 0.1703], ["Ga", 0.8333, 0.5, 0.1703], ["Ga", 0.0, 0.8333, 0.1703], ["Ga", 1.0, 0.3333, 0.1703], ["N", 0.0, 0.5, 0.1843], ["N", 0.1667, 0.8333, 0.1843], ["N", 0.0, 0.0, 0.1843], ["N", 0.1667, 0.3333, 0.1843], ["N", 0.3333, 0.6667, 0.1843], ["N", 0.3333, 0.1667, 0.1843], ["N", 0.5, 0.5, 0.1843], ["N", 0.6667, 0.8333, 0.1843], ["N", 0.5, 0.0, 0.1843], ["N", 0.6667, 0.3333, 0.1843], ["N", 0.8333, 0.6667, 0.1843], ["N", 0.8333, 0.1667, 0.1843], ["Ga", 0.0, 0.5, 0.2271], ["Ga", 0.1667, 0.8333, 0.2271], ["Ga", 0.0, 0.0, 0.2271], ["Ga", 0.1667, 0.3333, 0.2271], ["Ga", 0.3333, 0.6667, 0.2271], ["Ga", 0.3333, 0.1667, 0.2271], ["Ga", 0.5, 0.5, 0.2271], ["Ga", 0.6667, 0.8333, 0.2271], ["Ga", 0.5, 0.0, 0.2271], ["Ga", 0.6667, 0.3333, 0.2271], ["Ga", 0.8333, 0.6667, 0.2271], ["Ga", 0.8333, 0.1667, 0.2271], ["N", 0.1667, 0.6667, 0.2411], ["N", 0.3333, 1.0, 0.2411], ["N", 0.1667, 0.1667, 0.2411], ["N", 0.3333, 0.5, 0.2411], ["N", 0.5, 0.8333, 0.2411], ["N", 0.5, 0.3333, 0.2411], ["N", 0.6667, 0.6667, 0.2411], ["N", 0.8333, 1.0, 0.2411], ["N", 0.6667, 0.1667, 0.2411], ["N", 0.8333, 0.5, 0.2411], ["N", 0.0, 0.8333, 0.2411], ["N", 1.0, 0.3333, 0.2411], ["H", 0.3333, 1.0, 0.2634], ["H", 0.1667, 0.1667, 0.2634], ["H", 0.3333, 0.5, 0.2634], ["H", 0.5, 0.8333, 0.2634], ["H", 0.6667, 0.6667, 0.2634], ["H", 0.6667, 0.1667, 0.2634], ["H", 0.8333, 0.5, 0.2634], ["H", 0.0, 0.8333, 0.2634], ["H", 1.0, 0.3333, 0.2634], ["O", 0.8574, 0.1761, 0.6533], ["O", 0.0003, 0.1568, 0.7014], ["O", 0.8256, 0.6186, 0.7029], ["Hf", 0.3348, 0.3553, 0.6774], ["O", 0.9638, 0.472, 0.96], ["N", 0.1667, 0.5587, 0.8532], ["Ti", 0.0184, 0.3242, 0.6753], ["Hf", 0.324, 0.9722, 0.933], ["O", 0.3342, 0.6841, 0.6574], ["Ti", 0.8044, 0.9915, 0.6775], ["O", 0.4742, 0.6864, 0.7956], ["N", 0.8722, 0.1666, 0.9584], ["Hf", 0.98, 0.3297, 0.9317], ["Hf", 0.8925, 0.4935, 0.7228], ["N", 0.6521, 0.8387, 0.9568], ["O", 0.5284, 0.1869, 0.7749], ["O", 0.9771, 0.694, 0.7508], ["Hf", 0.8312, 0.9933, 0.9334], ["Ti", 0.5422, 0.9007, 0.8324], ["Ti", 0.1598, 0.2572, 0.8144], ["N", 0.6885, 0.3647, 0.6576], ["O", 0.1654, 0.376, 0.9594], ["O", 0.1007, 0.6631, 0.7024], ["Hf", 0.95, 0.4154, 0.8438], ["O", 0.1596, 0.8406, 0.9603], ["Hf", 0.7955, 0.0196, 0.7788], ["O", 0.0419, 0.9548, 0.8652], ["N", 0.9704, 0.9637, 0.9601], ["O", 0.6813, 0.8792, 0.6516], ["O", 0.4268, 0.7205, 0.851], ["O", 0.1043, 0.258, 0.7637], ["Ti", 0.7181, 0.3154, 0.7877], ["O", 0.8707, 0.3345, 0.6984], ["Hf", 0.0992, 0.1212, 0.733], ["O", 0.1825, 0.2258, 0.851], ["O", 0.4482, 0.6286, 0.9108], ["O", 0.8647, 0.7968, 0.9124], ["O", 0.8776, 0.5386, 0.8561], ["O", 0.9174, 0.9615, 0.7537], ["O", 0.2861, 0.2227, 0.7109], ["O", 0.5056, 0.497, 0.6521], ["O", 0.4788, 0.1446, 0.9126], ["O", 0.3339, 0.435, 0.8134], ["O", 0.3309, 0.8094, 0.9081], ["Ti", 0.0007, 0.8439, 0.9404], ["Ti", 0.3055, 0.4507, 0.9296], ["Hf", 0.9718, 0.8275, 0.6727], ["O", 0.7158, 0.3971, 0.7464], ["O", 0.5308, 0.4232, 0.7021], ["O", 0.0133, 0.0675, 0.8061], ["Ti", 0.3555, 0.0329, 0.784], ["O", 0.2787, 0.0906, 0.7549], ["Hf", 0.1375, 0.1259, 0.8902], ["O", 0.2222, 0.6331, 0.7921], ["O", 0.6532, 0.3483, 0.9626], ["O", 0.4429, 0.9251, 0.8014], ["O", 0.8189, 0.3645, 0.916], ["O", 0.04, 0.7651, 0.8083], ["O", 0.9959, 0.1545, 0.9086], ["O", 0.7343, 0.2959, 0.8257], ["Hf", 0.5317, 0.8546, 0.926], ["Ti", 0.6692, 0.5045, 0.6725], ["O", 0.6804, 0.8599, 0.8977], ["O", 0.9664, 0.9802, 0.6524], ["Ti", 0.2967, 0.5833, 0.8236], ["O", 0.1628, 0.3037, 0.6512], ["O", 0.1626, 0.9848, 0.9152], ["O", 0.6882, 0.6772, 0.7634], ["O", 0.0671, 0.911, 0.714], ["Hf", 0.4227, 0.7858, 0.7658], ["O", 0.6454, 0.4555, 0.8068], ["Ti", 0.2559, 0.6318, 0.6928], ["O", 0.4502, 0.934, 0.96], ["Ti", 0.6948, 0.4631, 0.8475], ["O", 0.8224, 0.668, 0.6497], ["N", 0.5164, 0.0543, 0.6542], ["O", 0.6022, 0.3218, 0.8721], ["O", 0.2111, 0.4462, 0.6957], ["N", 0.8221, 0.219, 0.774], ["O", 0.7125, 0.9501, 0.8175], ["Hf", 0.6691, 0.1869, 0.8861], ["O", 0.6209, 0.9183, 0.7579], ["O", 0.2568, 0.8428, 0.7625], ["O", 0.6555, 0.602, 0.8596], ["O", 0.3206, 0.9189, 0.7037], ["O", 0.8177, 0.8495, 0.6985], ["Ti", 0.1733, 0.8277, 0.7254], ["O", 0.4442, 0.4488, 0.959], ["Hf", 0.4768, 0.2772, 0.7364], ["Ti", 0.3743, 0.0518, 0.6736], ["O", 0.6663, 0.0566, 0.9173], ["O", 0.0572, 0.344, 0.8146], ["O", 0.5627, 0.0248, 0.8584], ["O", 0.9351, 0.4789, 0.7971], ["O", 0.042, 0.4952, 0.7481], ["Ti", 0.6719, 0.1822, 0.6809], ["O", 0.7002, 0.0499, 0.6978], ["O", 0.3417, 0.1916, 0.6544], ["O", 0.4386, 0.4008, 0.7601], ["O", 0.5224, 0.1721, 0.702], ["N", 0.1771, 0.482, 0.9095], ["Ti", 0.007, 0.3529, 0.7735], ["O", 0.6621, 0.5028, 0.9203], ["O", 0.3604, 0.7018, 0.7256], ["O", 0.3168, 0.3035, 0.9105], ["O", 0.0376, 0.467, 0.653], ["O", 0.3608, 0.1494, 0.9605], ["O", 0.1661, 0.8858, 0.6543], ["Hf", 0.667, 0.6741, 0.8988], ["Ti", 0.8024, 0.4803, 0.942], ["Hf", 0.8408, 0.7655, 0.7367], ["O", 0.2727, 0.0589, 0.8153], ["Hf", 0.4864, 0.3109, 0.9327], ["O", 0.8688, 0.2642, 0.8718], ["Ti", 0.0639, 0.6547, 0.7835], ["Hf", 0.0724, 0.9453, 0.825], ["O", 0.8747, 0.6602, 0.9608], ["Ti", 0.2829, 0.6389, 0.8864], ["Hf", 0.5359, 0.5372, 0.7893]]}, "definitions": "The barrier for holes is the channel's valence edge less the insulator's, and that for electrons is the insulator's conduction edge less the channel's. By our own rule, the glass's valence edge passes over one filled level for every 20 anions, which in oxides usually puts it 0.2 to 0.7 eV under the highest, and with nitrogen can put it further. Its conduction edge passes over up to as many empty levels that are spread over fewer than ten atoms.", "run_times": ["r²SCAN and HSE06 on the channel's crystal (4 atoms): 11 s on 16 vCPUs (Intel Xeon).", "melt, quench and vibrations of the glass with PET-MAD, 6 runs (99 atoms): 1,106 to 1,254 s each on 4 vCPUs (Intel Xeon).", "r²SCAN relaxation of the glass in the DFT code, 6 runs (99 atoms): 275 to 883 s each on 16 vCPUs (AMD EPYC, Intel Xeon).", "levels of the glass in the DFT code, once with HSE06 and twice with dielectric-dependent PBE0, 6 runs (99 atoms): 352 to 771 s each on 16 vCPUs (AMD EPYC).", "melt and quench of the insulator on the channel with PET-MAD, 10 runs (287 atoms): 1,051 to 2,146 s each on 16 vCPUs (AMD EPYC, Intel Xeon).", "r²SCAN relaxation of the stack in the DFT code, 10 runs (377 atoms): 441 to 1,042 s each on 16 vCPUs (AMD EPYC, Intel Xeon)."]}